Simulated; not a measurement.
{"formula": "FeNb3(PO4)6", "space_group": "R3", "property": "Bader charges", "method": {"name": "r²SCAN+U (U = 2.5 eV on Fe), with Bader's analysis of the density", "program": "our DFT code", "known_error": "In our tests on over 100 crystals, our DFT code's and VASP's mean charges of an element differed by 0.01 e in the median, and by about 0.3 e at most, in perchlorates, where our DFT code's match a calculation with all the electrons."}, "notes": ["Sites are numbered by element in the order of the structure's list, and are given only where an element's atoms differ by 0.05 e or more.", "A Bader charge is not an oxidation state: in a salt it's usually smaller, and in an alloy it also counts how the atoms share the space.", "Our own script averages the atoms' charges, and gives any maximum of the density on a bond between two like atoms of a non-metal or metalloid to those atoms.", "The remaining notes are on the crystal's structure and ground state.", "In our tests on oxides, the gap in r²SCAN with a U missed measured ones by 0.5 eV on average, and was about as often too wide as too narrow.", "r²SCAN+U can choose the wrong magnetic order, or give one to a crystal that really has none."], "caution": "The crystal's structure or ground state is in some doubt; see the notes after the results.", "values": {"mean_charges_e": {"Fe": 2.14, "Nb": 3.04, "P": 3.92, "O": -1.45}, "charges_of_unlike_sites_e": {"O1": -1.44, "O2": -1.41, "O3": -1.51, "O4": -1.41, "O5": -1.42, "O6": -1.45, "O7": -1.44, "O8": -1.49}, "mean_basin_volumes_Å3": {"Fe": 7.3, "Nb": 8.8, "P": 2.8, "O": 16.4}}, "structure": {"cell": {"a": 8.647, "c": 22.244}, "sites": [["Fe", "3a", 0, 0, 0.0007], ["Nb", "3a", 0, 0, 0.2182], ["Nb", "3a", 0, 0, 0.5], ["Nb", "3a", 0, 0, 0.7164], ["P", "9b", 0.003, 0.2796, 0.1066], ["P", "9b", 0.0045, 0.7178, 0.6092], ["O", "9b", 0.0122, 0.8233, 0.5524], ["O", "9b", 0.0465, 0.2087, 0.7639], ["O", "9b", 0.0523, 0.2092, 0.0532], ["O", "9b", 0.0179, 0.824, 0.2671], ["O", "9b", 0.1519, 0.474, 0.1183], ["O", "9b", 0.1615, 0.4722, 0.8311], ["O", "9b", 0.1743, 0.7093, 0.3298], ["O", "9b", 0.1753, 0.7171, 0.6167]], "relaxed_in": "r²SCAN+U (U = 2.5 eV on Fe)", "starting_structure": "a calculated one from the Materials Project"}, "ground_state": {"method": "r²SCAN+U", "program": "our DFT code", "energy_above_hull_meV_per_atom": 0, "magnetic_order": "ferromagnetic", "kind_of_order_is_decided_in_this_method": false}, "notes_on_the_results": {"notes": ["The basins leave out 8% of the cell, where the density is under 0.001 electrons per bohr³.", "The remaining notes are on the crystal's structure and ground state.", "The magnetic order is undecided, since the lowest states are too close to rank with confidence. The spins lie 8.6 Å or more apart and hardly couple, so they would be paramagnetic at all but the lowest temperatures."]}, "run_times": {"this_property": ["Our DFT code, r²SCAN+U single point with Bader charges (34 atoms, 98 k-points, spin-polarised): 61 s on 16 vCPUs (AMD EPYC)."]}}